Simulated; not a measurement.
{"formula": "Cu3TaS4", "space_group": "Pmn2_1", "property": "spin–orbit splittings at the band edges", "method": {"name": "r²SCAN with spin–orbit coupling", "program": "dft", "known_error": "In our tests on 11 semiconductors with no atom heavier than tellurium, r²SCAN's split-off energies were typically 5% under the measured ones (in Carrier and Wei, arXiv:cond-mat/0403409), while its gaps are usually too narrow, and its spin splittings have had only one test against measurement (Sakano et al., arXiv:1205.3005)."}, "notes": ["The bands, and so the gap, were made self-consistent with spin–orbit coupling, with no atom moved.", "Coordinates of k are in the reciprocal axes of the conventional cell.", "The remaining notes are on the crystal's structure and ground state.", "r²SCAN puts Cu's and Ag's filled d levels too high, so such a compound's gap is typically 0.6 to 1.1 eV too narrow, and can close."], "caution": "Some of these results are doubtful; see the notes after them.", "structure": {"cell": {"a": 7.445, "b": 6.459, "c": 6.243}, "sites": [["Cu", "2a", 0, 0.1619, 0], ["Cu", "4b", 0.249, 0.3304, 0.4981], ["Ta", "2a", 0, 0.8297, 0.5091], ["S", "2a", 0, 0.1644, 0.6342], ["S", "2a", 0, 0.8295, 0.1412], ["S", "4b", 0.2462, 0.3377, 0.132]], "relaxed_in": "r²SCAN", "starting_structure": "a calculated one from the Alexandria database"}, "values": {"r²SCAN_gap_without_the_coupling_eV": 1.09, "r²SCAN_gap_with_the_coupling_eV": 1.05, "valence_top_at": "zone-boundary point k = (0, 0.5, 0)", "conduction_bottom_at": "near k = (0.21, 0, 0.46)", "valence_spin_splitting_meV": 0, "valence_spin_splitting_coefficient_α_eV_Å": 0.11, "conduction_spin_splitting_meV": 25}, "measured": ["Measured on TaCu3S4 (P-43m): band gap 2.75 eV (powder, optical measurement).", "Measured on TaCu3S4 (P-43m): band gap 2.83 eV (powder, optical spectroscopy)."], "ground_state": {"method": "r²SCAN", "program": "dft", "energy_above_hull_meV_per_atom": 64, "magnetic_order": "none"}, "notes_on_the_results": {"notes": ["r²SCAN's gap with the coupling, 1.05 eV, is well under HSE06's with spin–orbit coupling, 1.79, which can make the spin splittings many times too large.", "Without the coupling, neither edge is a threefold level that lies clear of the other bands, so no split-off energy is given.", "Spins at the valence edge: the band's two branches lie within 1 meV of each other. Near the zone-boundary point k = (0, 0.5, 0) they part by 2αk, with a linear coefficient α of 0.11 eV Å along [1 0 0] and next to nothing across it. The spins keep mostly to one axis, along [0 1 0]. Their component along it makes up 100% of their squared length, with each direction of k weighted by its splitting squared. Rashba's pattern makes up 56% of the spins' squared length, with the same weights.", "Spins at the conduction edge: the band's two branches lie 25 meV apart. The edge lies 0.181 Å⁻¹ from the zone-boundary point k = (0, 0, 0.5), where time reversal makes them meet, and 46 meV lower than the band there. That is more than the splitting, so the edge has been moved by something else, and no linear coefficient describes it.", "The remaining notes are on the crystal's structure and ground state.", "The crystal lies 64 meV per atom above another structure of this formula, one from the Materials Project in space group P-43m."]}, "run_times": {"this_property": ["r²SCAN+SOC single point with band energies (16 atoms, 36 k-points, with a search for the band edges over many further k-points): 1.9 min on 16 vCPUs (Intel Xeon)."]}}